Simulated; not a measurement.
{"formula": "CaMg6Zn6", "space_group": "Immm", "property": "electric field gradients and quadrupole couplings", "method": {"name": "r²SCAN", "program": "dft", "known_error": "In our tests on 74 crystals, 83 quadrupole couplings of various elements lay typically 10% from the measured ones, and within 25% four times in five, though small ones can be far off."}, "notes": ["The gradients are for atoms at rest. Vzz is the tensor's principal value of largest size. A coupling is the size of eQVzz/h, for the isotope's tabulated quadrupole moment Q (Stone, IAEA, INDC(NDS)-0833, 2021). A site's number counts its element's sites in the structure's order."], "caution": "Some of these results are doubtful; see the notes after them.", "structure": {"cell": {"a": 5.357, "b": 9.441, "c": 9.562}, "sites": [["Ca", "2a", 0, 0, 0], ["Mg", "4g", 0, 0.3484, 0], ["Mg", "4h", 0, 0.305, 0.5], ["Mg", "4i", 0, 0, 0.3456], ["Zn", "4j", 0.5, 0, 0.2252], ["Zn", "8k", 0.25, 0.25, 0.25]], "relaxed_in": "r²SCAN", "starting_structure": "a calculated one from the Alexandria database"}, "values": {"sites": {"Ca": {"Vzz_1e21_V_per_m2": 0.69, "asymmetry": 0.53, "isotope": "43Ca", "quadrupole_coupling_size_MHz": 0.683, "highest_NQR_line_MHz": 0.142}, "Mg1": {"Vzz_1e21_V_per_m2": 0.09, "asymmetry": 1.0, "isotope": "25Mg", "quadrupole_coupling_size_MHz": 0.454, "highest_NQR_line_MHz": 0.12}, "Mg2": {"Vzz_1e21_V_per_m2": 0.61, "asymmetry": 0.53, "isotope": "25Mg", "quadrupole_coupling_size_MHz": 2.92, "highest_NQR_line_MHz": 0.837}, "Mg3": {"Vzz_1e21_V_per_m2": 0.44, "asymmetry": 0.52, "isotope": "25Mg", "quadrupole_coupling_size_MHz": 2.11, "highest_NQR_line_MHz": 0.604}, "Zn1": {"Vzz_1e21_V_per_m2": 1.22, "asymmetry": 0.61, "Vzz_axis": "along c", "isotope": "67Zn", "quadrupole_coupling_size_MHz": 3.6, "highest_NQR_line_MHz": 1.02}, "Zn2": {"Vzz_1e21_V_per_m2": 0.9, "asymmetry": 0.31, "Vzz_axis": "at 81° to its shortest bond (to Zn)", "isotope": "67Zn", "quadrupole_coupling_size_MHz": 2.66, "highest_NQR_line_MHz": 0.783}}}, "ground_state": {"method": "r²SCAN", "program": "dft", "energy_above_hull_meV_per_atom": 10, "magnetic_order": "none"}, "notes_on_the_results": {"notes": ["At Zn1, a coarser mesh of k-points changes the gradient by 6%.", "At Zn2, a coarser mesh of k-points changes the gradient by 16%.", "At Ca, Mg1, Mg2 and Mg3, a coarser mesh of k-points may change the gradient by up to a quarter, or by 0.04 × 10²¹ V/m² where it is small.", "Where the asymmetry is near 1, Vzz's sign and axis say little."]}, "run_times": {"this_property": ["r²SCAN single point with electric field gradients, 2 runs (13 atoms): 12 s (360 k-points) and 18 s (768 k-points) on 16 vCPUs (AMD EPYC)."]}}